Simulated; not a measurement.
{"formula": "TmFe6Ga6", "space_group": "Immm", "property": "Bader charges", "method": {"name": "r²SCAN, with Bader's analysis of the density", "program": "our DFT code", "known_error": "In our tests on ten compounds of lanthanides with 4f in the core, our DFT code's charge on the lanthanide was 0.03 to 0.08 e higher than VASP's, and no other element's differed by more."}, "notes": ["Sites are numbered by element in the order of the structure's list, and are given only where an element's atoms differ by 0.05 e or more.", "A Bader charge is not an oxidation state: in a salt it's usually smaller, and in an alloy it also counts how the atoms share the space.", "Our own script averages the atoms' charges, and gives any maximum of the density on a bond between two like atoms of a non-metal or metalloid to those atoms.", "Electrons between the atoms, as in an electride, count as an atom's unless the density has a maximum there.", "The remaining notes are on the crystal's structure and ground state.", "Tm is calculated as trivalent, with its 4f electrons held in the core, so their moment and levels are left out. Its PAW file is pslibrary's, regenerated with an added f projector that was set by agreement with VASP.", "r²SCAN can give a metal moments that are too large, or that the real one lacks, and can choose the wrong order."], "structure": {"cell": {"a": 4.998, "b": 8.512, "c": 8.594}, "sites": [["Tm", "2a", 0, 0, 0], ["Fe", "4h", 0, 0.258, 0.5], ["Fe", "8k", 0.25, 0.25, 0.25], ["Ga", "4g", 0, 0.3328, 0], ["Ga", "4i", 0, 0, 0.3447], ["Ga", "4j", 0.5, 0, 0.1854]], "relaxed_in": "r²SCAN", "starting_structure": "a calculated one from the Materials Project"}, "values": {"mean_charges_e": {"Tm": 1.55, "Fe": -0.09, "Ga": -0.16}, "charges_of_unlike_sites_e": {"Ga1": -0.16, "Ga2": -0.08, "Ga3": -0.25}, "mean_basin_volumes_Å3": {"Tm": 14.5, "Fe": 12.7, "Ga": 15.4}}, "ground_state": {"method": "r²SCAN", "program": "our DFT code", "energy_above_hull_meV_per_atom": 0, "magnetic_order_without_4f_moments": "ferromagnetic"}, "run_times": {"this_property": ["Our DFT code, r²SCAN single point with Bader charges (13 atoms, 576 k-points, spin-polarised): 52 s on 16 vCPUs (AMD EPYC)."]}}